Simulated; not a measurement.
{"formula": "La8SnGe5", "space_group": "I-4", "property": "plasma frequency and Fermi velocity", "method": {"name": "r²SCAN", "program": "The DFT code and BoltzTraP2 26.3.1", "known_error": "In our tests on 28 metals, its plasma frequencies missed the measured ones by 13% in the median and were mostly too high, most of all in the magnets Fe and FeSn, at 1.7 and 2.6 times the measured."}, "notes": ["BoltzTraP2 interpolated the bands from 4122 irreducible k-points. The sums over the Fermi surface are at 300 K, without spin–orbit coupling. The plasma frequency is Drude's, unscreened. All electrons are taken to have one mean free path λ, which isn't calculated. Correlations that make electrons heavier are left out."], "caution": "Some of these results are doubtful; see the notes after them.", "values": {"plasma_frequency_eV": 0.48, "rms_fermi_velocity_1e5_m_per_s": 3.31, "resistivity_times_mean_free_path_1e-16_ohm_m2": 774, "lowest_plasma_frequency_eV": 0.45, "highest_plasma_frequency_eV": 0.54, "resistivity_times_mean_free_path_along_best_axis_1e-16_ohm_m2": 609, "resistivity_times_mean_free_path_along_worst_axis_1e-16_ohm_m2": 894}, "structure": {"cell": {"a": 9.48, "c": 9.468}, "sites": [["La", "8g", 0.0648, 0.1869, 0.3121], ["La", "8g", 0.0676, 0.3241, 0.9382], ["Sn", "2a", 0, 0, 0], ["Ge", "2c", 0, 0.5, 0.25], ["Ge", "8g", 0.1252, 0.2505, 0.6258]], "relaxed_in": "r²SCAN", "starting_structure": "a calculated one from the Alexandria database"}, "ground_state": {"method": "r²SCAN", "program": "dft", "energy_above_hull_meV_per_atom": 10, "magnetic_order": "none"}, "notes_on_the_results": {"notes": ["The plasma frequency is 0.45 eV in the ab plane and 0.54 along c, with a root mean square of 0.48. On their own k-mesh, these sums have 0.025 states per eV and atom at the Fermi level.", "The resistivity times λ is 894 × 10⁻¹⁶ Ω m² in the ab plane and 609 along c, with a harmonic mean of 774.", "In this method it has few carriers, whose number rests on a slight overlap of the bands, so these figures are only rough.", "The remaining notes are on the crystal's structure and ground state.", "The ground state's bands, in r²SCAN, touch or overlap only slightly, and that functional can close a real gap."]}, "run_times": {"this_property": ["r²SCAN single point with band energies, 13 runs (14 atoms, 108 k-points): from 23 s (bands at 32 k-points) to 5.0 min (bands at 1,404 k-points) on 16 vCPUs (AMD EPYC), summing to 28 min.", "BoltzTraP2, band interpolation and Boltzmann transport, 5 runs (14 atoms): from 3 s (9 bands, 32 irreducible k-points) to 16 s (9 bands, 1,404 irreducible k-points) on 4 vCPUs (AMD EPYC), summing to 32 s.", "BoltzTraP2, band interpolation and Boltzmann transport (14 atoms, 9 bands, 4,122 irreducible k-points): 54 s on 32 vCPUs (Intel Xeon).", "Together these used 8.0 vCPU-hours."]}}